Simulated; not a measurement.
{"formula": "SrMn(PO4)2", "space_group": "P-1", "property": "relaxed structure and formation energy", "method": {"name": "r²SCAN+U (U = 1.7 eV on Mn)", "program": "dft", "known_error": "On oxides and halides with a U in our tests, it missed measured formation enthalpies by 0.03 eV per atom and volumes by 1% on average. Its competing phases and elements may have used any of our builds. Put on one zero, their energies agreed within 0.13 meV per atom in nine of ten, but about one magnetic run in fifty ended in another state."}, "notes": ["The hull is built from a list of measured and predicted phases of these elements, in the same method. Most of those were relaxed by a learned potential and then loosely by DFT, which in a few left the potential's cell as it was.", "The energies of the metals with a U, and of O₂, F₂ and Cl₂, each have a shift that is fitted to measured formation enthalpies.", "A label such as P1 counts that element's sites, in the structure's order.", "The formation energy is relative to fcc Sr (ferromagnetic in r²SCAN, unlike the real metal; the moments lower that metal by about 8 meV per Sr atom), Mn's fitted energy, black P (measured enthalpies usually start from red P or else from white P, which lies higher) and O₂'s fitted energy.", "In our tests on oxides, the gap in r²SCAN with a U missed measured ones by 0.5 eV on average, and was about as often too wide as too narrow.", "r²SCAN+U can choose the wrong magnetic order, or give one to a crystal that really has none."], "caution": "Some of these results are doubtful; see the notes after them.", "structure": {"cell": {"a": 5.43, "b": 6.802, "c": 8.954, "alpha": 109.1, "beta": 99.92, "gamma": 98.91}, "sites": [["Sr", "2i", 0.2825, 0.2519, 0.0404], ["Mn", "2i", 0.3489, 0.6533, 0.438], ["P", "2i", 0.1338, 0.4655, 0.6927], ["P", "2i", 0.3795, 0.9546, 0.2465], ["O", "2i", 0.0452, 0.7489, 0.4372], ["O", "2i", 0.0784, 0.4029, 0.3002], ["O", "2i", 0.1258, 0.9389, 0.1388], ["O", "2i", 0.2561, 0.476, 0.8588], ["O", "2i", 0.3583, 0.5316, 0.614], ["O", "2i", 0.3887, 0.7307, 0.2642], ["O", "2i", 0.4024, -0.0174, 0.8243], ["O", "2i", 0.4029, 0.1188, 0.4201]], "relaxed_in": "r²SCAN+U (U = 1.7 eV on Mn)", "before_relaxation": {"source": "a calculated one from the Materials Project", "space_group": "P-1", "cell": {"a": 5.745, "b": 7.054, "c": 9.049, "alpha": 110.04, "beta": 101.69, "gamma": 99.39}, "sites": [["Sr", "2i", 0.2489, 0.2678, 0.0384], ["Mn", "2i", 0.3219, 0.6637, 0.4472], ["P", "2i", 0.1501, 0.4753, 0.6973], ["P", "2i", 0.4008, 0.9348, 0.2376], ["O", "2i", 0.0166, 0.7443, 0.4343], ["O", "2i", 0.0607, 0.406, 0.2972], ["O", "2i", 0.1735, 0.938, 0.1175], ["O", "2i", 0.2788, 0.4877, 0.8646], ["O", "2i", 0.3541, 0.5538, 0.6233], ["O", "2i", 0.3571, 0.718, 0.2606], ["O", "2i", 0.3687, 0.035, 0.8163], ["O", "2i", 0.4243, 0.108, 0.4094]]}}, "values": {"formation_energy_eV_per_atom": -2.518, "energy_above_hull_meV_per_atom": 100, "band_gap_eV": 1.06, "gap_is_direct": true, "least_direct_gap_eV": 1.06, "density_g_per_cm3": 3.68, "volume_Å3_per_atom": 12.49, "magnetic_order": "ferromagnetic", "kind_of_order_is_decided_in_this_method": false, "net_moment_μB_per_formula_unit": 3.0, "dimensions_of_bonding": 3, "is_polar": false, "nearest_neighbours_Å": {"P–O": 1.49, "Mn–O": 1.82, "Sr–O": 2.39}, "neighbours": {"Sr": "9 O at 2.39 to 3.12 Å [1 more O at 3.53 Å]", "Mn": "6 O at 1.82 to 2.19 Å [MnO₆ octahedron, uneven bonds, angles 75 to 105°]", "P1 and P2": "4 O at 1.49 to 1.59 Å", "O1 and O8": "1 P at 1.56 to 1.58 Å and 1 Mn at 1.82 to 1.86 Å (P–O–Mn 96 to 134°)", "O2": "1 P at 1.56 Å, 1 Mn at 1.95 Å (P–O–Mn 93°) and 1 Sr at 2.71 Å", "O3 and O4": "1 P at 1.49 to 1.51 Å and 2 Sr at 2.39 to 2.68 Å", "O5": "1 P at 1.59 Å, 2 Mn at 2.00 and 2.19 Å and 1 Sr at 3.10 Å", "O6": "1 P at 1.59 Å, 1 Mn at 1.83 Å (P–O–Mn 128°) and 1 Sr at 3.12 Å", "O7": "1 P at 1.51 Å and 2 Sr at 2.45 and 2.89 Å"}, "shortest_distances_of_other_pairs_Å": {"Sr–P": 3.2, "Mn–Mn": 3.2, "Sr–Mn": 3.63}, "lowest_mixture_of_other_formulas": [{"formula": "Sr2Mn(PO4)(P2O7)", "space_group": "P2_1/c", "share_of_atoms": 0.708, "formation_energy_eV_per_atom": -2.85, "structure_is_from": "the Materials Project"}, {"formula": "MnPO4", "space_group": "P2_1/c", "share_of_atoms": 0.25, "formation_energy_eV_per_atom": -2.34, "structure_is_by_analogy": true}, {"formula": "O2", "share_of_atoms": 0.042}], "energy_above_that_mixture_meV_per_atom": 86}, "notes_on_the_results": {"notes": ["DFT reaches this structure both by itself and after a learned potential has taken the relaxation's first steps. No distortion of lower symmetry was looked for, except any that an order of spins or orbitals brings, so the crystal may be unstable against one.", "The crystal's relaxation moved far from the starting structure.", "Through its 9 O, Sr shares a face with 1 Mn, edges with 3 Sr and 2 P, and corners with 1 Mn and 5 P. Through its 6 O, Mn shares a face with 1 Sr, edges with 1 Mn and 1 P, and corners with 1 Sr and 4 P. Through its 4 O, P1 shares edges with 1 Sr and 1 Mn, and corners with 2 Sr and 2 Mn. Through its 4 O, P2 shares an edge with 1 Sr, and corners with 3 Sr and 2 Mn.", "The crystal lies 100 meV per atom above another structure of this formula, one from OQMD in space group C2/m. That structure has a formation energy of −2.618 eV per atom and 12.3 Å³ per atom, and is listed with 12 atoms in its primitive cell. On its own mesh of k-points, that structure's gap is 1.8 eV in r²SCAN+U (a full calculation may find another magnetic order, and a gap that differs by about 1 eV).", "The magnetic order is undecided, since the lowest states are too close to rank with confidence.", "Occupations of the d shells' natural orbitals, out of 1 for each spin, with U = 1.7 eV on Mn: Mn, majority 0.99 × 3, 0.54, 0.48 and minority 0.31, 0.28, 0.15, 0.10 × 2.", "The band gap is direct, at the zone-boundary point k = (0, 0.5, 0). Both edges of the gap belong to the majority spin. Here k is in the reciprocal axes of the conventional cell."]}, "run_times": {"relaxation_and_ground_state": ["The learned potential PET-OMat, first guess at the structure, which DFT may not use (24 atoms): 19 s on 4 vCPUs (Intel Xeon).", "r²SCAN+U single point, 25 runs (spin-polarised): from 7 s (24 atoms, 40 k-points, light settings) to 43 s (48 atoms, 70 k-points) on 16 vCPUs, summing to 6.7 min.", "r²SCAN+U single point (24 atoms, 36 k-points, light settings): 20 s on 4 vCPUs (Intel Xeon).", "r²SCAN+U relaxation, 2 runs (24 atoms, spin-polarised, 10 steps): 26 s (36 k-points) and 36 s (60 k-points) on 16 vCPUs (AMD EPYC).", "r²SCAN+U single point with band energies, 3 runs (24 atoms, 140 k-points, spin-polarised): from 24 s (bands at 15 k-points) to 48 s (bands at 148 k-points) on 16 vCPUs, summing to 1.9 min.", "Together these used 2.6 vCPU-hours."]}}